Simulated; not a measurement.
{"formula": "Ba2In2Se5", "space_group": "Pbca", "property": "the gap and the moments in a hybrid functional", "method": {"name": "a hybrid functional, starting from the crystal as relaxed in r²SCAN+rVV10", "program": "dft", "settings": {"hybrid": "r2SCANh"}, "run_in": "r²SCANh", "as_run": ["The DFT code calculated the crystal as relaxed in r²SCAN+rVV10, with no atom moved, in r²SCANh, which has 10% exact exchange at every range, with the rest of exchange and correlation from r²SCAN."], "in_general": "Bands and any moments are made self-consistent in the hybrid from the ground state's magnetic order, with atoms held and without spin–orbit coupling. The less a crystal screens, the more exact exchange it needs. In our tests against 125 nonmagnetic solids' measured gaps, HSE06 was mostly nearer where PBE0 gave under 5 eV, which averaged 0.5 too wide. PBE0 was nearer above. Beyond 6.5 eV both fell short. The DFT code gives the levels and the moments, and our own scripts find the band edges among them."}, "notes": ["The DFT code calculated the crystal as relaxed in r²SCAN+rVV10, with no atom moved, in r²SCANh, which has 10% exact exchange at every range, with the rest of exchange and correlation from r²SCAN."], "values": {"band_gap_by_r²SCANh_in_eV": 2.48}, "structure": {"cell": {"a": 12.254, "b": 13.684, "c": 13.19}, "sites": [["Ba", "8c", 0.0053, 0.1916, 0.0306], ["Ba", "8c", 0.2495, 0.6902, 0.7452], ["In", "8c", 0.0604, 0.5512, 0.1942], ["In", "8c", 0.2285, 0.0272, 0.465], ["Se", "8c", 0.002, 0.7268, 0.2162], ["Se", "8c", 0.0676, 0.5743, 0.8935], ["Se", "8c", 0.0888, 0.0262, 0.8758], ["Se", "8c", 0.2326, 0.0434, 0.146], ["Se", "8c", 0.2419, 0.212, 0.4879]], "relaxed_in": "r²SCAN+rVV10", "starting_structure": "a measured one from the Crystallography Open Database"}, "notes_on_the_results": {"notes": ["Band gap (r²SCANh): 2.48 eV, direct, at Γ. r²SCAN+rVV10's own gap is 1.91 eV, and direct."]}, "run_times": {"this_calculation": ["r²SCANh single point (72 atoms, 2 k-points): 40 s on 32 vCPUs (AMD EPYC)."]}}